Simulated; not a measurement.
{"formula": "Ti2V4Au3C3", "space_group": "C2/c", "property": "plasma frequency and Fermi velocity", "method": {"name": "r²SCAN", "program": "The DFT code and BoltzTraP2 26.3.1", "known_error": "In our tests on 28 metals, its plasma frequencies missed the measured ones by 13% in the median and were mostly too high, most of all in the magnets Fe and FeSn, at 1.7 and 2.6 times the measured."}, "notes": ["BoltzTraP2 interpolated the bands from 1469 irreducible k-points. The sums over the Fermi surface are at 300 K, without spin–orbit coupling. The plasma frequency is Drude's, unscreened. All electrons are taken to have one mean free path λ, which isn't calculated. Correlations that make electrons heavier are left out."], "structure": {"cell": {"a": 8.945, "b": 5.176, "c": 13.634, "beta": 102.56}, "sites": [["Ti", "8f", 0.0509, 0.0812, 0.9091], ["V", "8f", 0.1092, 0.4121, 0.0779], ["V", "8f", 0.2265, 0.4197, 0.4221], ["Au", "4e", 0, 0.5626, 0.25], ["Au", "8f", 0.1777, 0.0953, 0.2508], ["C", "4c", 0.25, 0.25, 0], ["C", "8f", 0.0845, 0.253, 0.5]], "relaxed_in": "r²SCAN", "starting_structure": "a calculated one from the Open Quantum Materials Database"}, "values": {"plasma_frequency_eV": 2.38, "rms_fermi_velocity_1e5_m_per_s": 2.07, "resistivity_times_mean_free_path_1e-16_ohm_m2": 21.5, "lowest_plasma_frequency_eV": 2.14, "highest_plasma_frequency_eV": 2.56, "resistivity_times_mean_free_path_along_best_axis_1e-16_ohm_m2": 18.8, "resistivity_times_mean_free_path_along_worst_axis_1e-16_ohm_m2": 26.3}, "ground_state": {"method": "r²SCAN", "program": "dft", "energy_above_hull_meV_per_atom": 48, "magnetic_order": "none"}, "notes_on_the_results": {"notes": ["The plasma frequency is 2.56 eV along b, 2.41 at 11° from a and 2.14 at 11° from the normal to the ab plane, with a root mean square of 2.38. On their own k-mesh, these sums have 0.65 states per eV and atom at the Fermi level.", "The resistivity times λ is 18.8 × 10⁻¹⁶ Ω m² along b, 20.8 at 9° from a and 26.3 at 9° from the normal to the ab plane, with a harmonic mean of 21.5."]}, "run_times": {"this_property": ["r²SCAN single point with band energies, 8 runs (24 atoms, 192 k-points): from 32 s (bands at 70 k-points) to 2.3 min (bands at 734 k-points) on 16 vCPUs, summing to 10 min.", "BoltzTraP2, band interpolation and Boltzmann transport, 4 runs (24 atoms, 11 bands): from 3 s (188 irreducible k-points) to 9 s (1,469 irreducible k-points) on 4 vCPUs (AMD EPYC), summing to 21 s.", "Together these used 2.7 vCPU-hours."]}}